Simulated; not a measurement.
{"formula": "TaIr2Cu", "space_group": "I4/mmm", "property": "Mössbauer parameters", "of": {"nucleus": "193Ir"}, "method": {"name": "r²SCAN", "program": "dft", "known_error": "These runs use's own PAW data, which differ from the ground state's."}, "notes": ["Spin–orbit coupling is left out, which can move the gradients at and beside Ta and Ir. In our tests it moved some heavy elements' by next to nothing, and Bi's in Bi₂Se₃ by over half."], "values": {"sites": {"Ir": {"isomer_shift_mm_per_s": 0.65, "quadrupole_splitting_mm_per_s": 2.5, "Vzz_1e21_V_per_m2": 16.2, "asymmetry": 0, "Vzz_axis": "along c"}}}, "structure": {"cell": {"a": 4.009, "c": 7.19}, "sites": [["Ta", "2a", 0, 0, 0], ["Ir", "4d", 0, 0.5, 0.25], ["Cu", "2b", 0, 0, 0.5]], "relaxed_in": "r²SCAN", "starting_structure": "a calculated one from the Alexandria database"}, "ground_state": {"method": "r²SCAN", "program": "dft", "energy_above_hull_meV_per_atom": 44, "magnetic_order": "none"}, "notes_on_the_results": {"notes": ["The parameters are for atoms at rest. Velocities are for the γ ray of 73 keV. The splitting has the sign of eQVzz, for the ground level's tabulated quadrupole moment Q of +751 mb (Stone, IAEA, INDC(NDS)-0833, 2021).", "By Löwdin's projections in the DFT code, Ir's d orbitals hold 8.03 electrons, and dxy + dx²−y² − (dxz + dyz)/2 − dz² is −0.06, with z along the axis of Vzz. These counts move charge from anions to cations, so they compare only between sites with like neighbours, and to about 0.03 electron. A positive imbalance makes Vzz more positive, but uneven p orbitals, which aren't counted, often outweigh it.", "The isomer shift is against Ir metal, from the density at the nucleus by a straight line that is fitted to the measured shifts of 7 sites. So few sites make the known error itself unsure, and five of them are complex ions, which we calculated in salts of our own choice."]}, "run_times": {"this_property": ["r²SCAN single point with electric field gradients (4 atoms, 18,000 k-points): 74 s on 4 vCPUs (Intel Xeon).", "r²SCAN single point with electric field gradients on a coarser k-mesh as a check (4 atoms, 6,400 k-points): 91 s on 4 vCPUs (Intel Xeon).", "r²SCAN single point (4 atoms, 3,888 k-points): 24 s on 4 vCPUs (AMD EPYC).", "Together these used 13 vCPU-minutes."]}}